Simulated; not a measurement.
{"series": "Responses to fields and strains: GaN with n Mg on cation sites and n Ti on cation sites, in a cell of 48 formula units, as a film at 0% strain", "what_changes": "the number n", "about": "These values are gathered from the members' own records, and the series may have further members that aren't given here. A pair of members is compared in the methods that have both. The methods disagree on it if two put it in opposite orders, each by more than any stated margin, and it's otherwise too close to tell if one is within that margin. Signs are counted likewise. A percentage is null where the mean size is within the margin. Agreement between methods doesn't show that they're right.", "quantities": [{"quantity": "the wurtzite phase's static permittivity along c", "methods_and_checks": ["DFT, for one domain at 0 K, from structures that the learned potential PET-MAD proposed. Each functional has its own relaxations. Against measurements, the static permittivity of stress-free cells in r²SCAN+rVV10 had errors of +0 to +1% (2 values) in GaN."], "members": [{"member": "n = 0 (Ga48N48)", "r²SCAN+rVV10": 10.54, "r²SCAN": 10.63, "PBEsol": 11.19, "LDA": 10.7}, {"member": "n = 4 (Ga40Mg4Ti4N48)", "r²SCAN+rVV10": 11.87, "r²SCAN": 11.97, "PBEsol": 12.7, "LDA": 12.24}, {"member": "n = 8 (Ga32Mg8Ti8N48)", "r²SCAN+rVV10": 12.48, "r²SCAN": 12.58, "PBEsol": 13.41, "LDA": 12.98}], "agreement": {"margin": 0.05, "all methods": {"on_each_member's_sign": {"agree": 3, "disagree": 0}, "on_each_pair's_order": {"agree": 3, "disagree": 0}}, "r²SCAN against r²SCAN+rVV10": {"on_each_member's_sign": {"agree": 3, "disagree": 0}, "on_each_pair's_order": {"agree": 3, "disagree": 0}, "mean_difference": 0.0967, "mean_absolute_difference_as_percent_of_the_mean_size": 0.8, "mean_absolute_difference_in_changes_between_members_as_percent_of_their_mean_size": 0.5}, "PBEsol against r²SCAN+rVV10": {"on_each_member's_sign": {"agree": 3, "disagree": 0}, "on_each_pair's_order": {"agree": 3, "disagree": 0}, "mean_difference": 0.803, "mean_absolute_difference_as_percent_of_the_mean_size": 6.9, "mean_absolute_difference_in_changes_between_members_as_percent_of_their_mean_size": 14.4}, "LDA against r²SCAN+rVV10": {"on_each_member's_sign": {"agree": 3, "disagree": 0}, "on_each_pair's_order": {"agree": 3, "disagree": 0}, "mean_difference": 0.343, "mean_absolute_difference_as_percent_of_the_mean_size": 3.0, "mean_absolute_difference_in_changes_between_members_as_percent_of_their_mean_size": 17.5}}}, {"quantity": "the wurtzite phase's e33, in C/m²", "methods_and_checks": ["DFT, for one domain at 0 K, from structures that the learned potential PET-MAD proposed. Each functional has its own relaxations. This quantity wasn't checked against measurements in GaN."], "members": [{"member": "n = 0 (Ga48N48)", "r²SCAN+rVV10": 0.79, "r²SCAN": 0.73, "PBEsol": 0.75, "LDA": 0.81}, {"member": "n = 4 (Ga40Mg4Ti4N48)", "r²SCAN+rVV10": 0.99, "r²SCAN": 0.92, "PBEsol": 0.97, "LDA": 1.05}, {"member": "n = 8 (Ga32Mg8Ti8N48)", "r²SCAN+rVV10": 1.15, "r²SCAN": 1.07, "PBEsol": 1.14, "LDA": 1.23}], "agreement": {"margin": 0.015, "all methods": {"on_each_member's_sign": {"agree": 3, "disagree": 0}, "on_each_pair's_order": {"agree": 3, "disagree": 0}}, "r²SCAN against r²SCAN+rVV10": {"on_each_member's_sign": {"agree": 3, "disagree": 0}, "on_each_pair's_order": {"agree": 3, "disagree": 0}, "mean_difference": -0.07, "mean_absolute_difference_as_percent_of_the_mean_size": 7.2, "mean_absolute_difference_in_changes_between_members_as_percent_of_their_mean_size": 5.6}, "PBEsol against r²SCAN+rVV10": {"on_each_member's_sign": {"agree": 3, "disagree": 0}, "on_each_pair's_order": {"agree": 3, "disagree": 0}, "mean_difference": -0.0233, "mean_absolute_difference_as_percent_of_the_mean_size": 2.4, "mean_absolute_difference_in_changes_between_members_as_percent_of_their_mean_size": 8.3}, "LDA against r²SCAN+rVV10": {"on_each_member's_sign": {"agree": 3, "disagree": 0}, "on_each_pair's_order": {"agree": 3, "disagree": 0}, "mean_difference": 0.0533, "mean_absolute_difference_as_percent_of_the_mean_size": 5.5, "mean_absolute_difference_in_changes_between_members_as_percent_of_their_mean_size": 16.7}}}, {"quantity": "the wurtzite phase's d33 with its plane clamped, in pm/V", "methods_and_checks": ["DFT, for one domain at 0 K, from structures that the learned potential PET-MAD proposed. Each functional has its own relaxations. This quantity wasn't checked against measurements in GaN."], "members": [{"member": "n = 0 (Ga48N48)", "r²SCAN+rVV10": 1.96, "r²SCAN": 1.82, "PBEsol": 1.96, "LDA": 1.98}, {"member": "n = 4 (Ga40Mg4Ti4N48)", "r²SCAN+rVV10": 2.91, "r²SCAN": 2.71, "PBEsol": 3.02, "LDA": 3.06}, {"member": "n = 8 (Ga32Mg8Ti8N48)", "r²SCAN+rVV10": 3.96, "r²SCAN": 3.71, "PBEsol": 4.17, "LDA": 4.24}], "agreement": {"margin": 0.05, "all methods": {"on_each_member's_sign": {"agree": 3, "disagree": 0}, "on_each_pair's_order": {"agree": 3, "disagree": 0}}, "r²SCAN against r²SCAN+rVV10": {"on_each_member's_sign": {"agree": 3, "disagree": 0}, "on_each_pair's_order": {"agree": 3, "disagree": 0}, "mean_difference": -0.197, "mean_absolute_difference_as_percent_of_the_mean_size": 6.7, "mean_absolute_difference_in_changes_between_members_as_percent_of_their_mean_size": 5.5}, "PBEsol against r²SCAN+rVV10": {"on_each_member's_sign": {"agree": 3, "disagree": 0}, "on_each_pair's_order": {"agree": 3, "disagree": 0}, "mean_difference": 0.107, "mean_absolute_difference_as_percent_of_the_mean_size": 3.6, "mean_absolute_difference_in_changes_between_members_as_percent_of_their_mean_size": 10.5}, "LDA against r²SCAN+rVV10": {"on_each_member's_sign": {"agree": 3, "disagree": 0}, "on_each_pair's_order": {"agree": 3, "disagree": 0}, "mean_difference": 0.15, "mean_absolute_difference_as_percent_of_the_mean_size": 5.1, "mean_absolute_difference_in_changes_between_members_as_percent_of_their_mean_size": 13.0}}}, {"quantity": "the wurtzite phase's thickness coupling kt², in %", "methods_and_checks": ["DFT, for one domain at 0 K, from structures that the learned potential PET-MAD proposed. Each functional has its own relaxations. This quantity wasn't checked against measurements in GaN."], "members": [{"member": "n = 0 (Ga48N48)", "r²SCAN+rVV10": 1.6, "r²SCAN": 1.4, "PBEsol": 1.5, "LDA": 1.7}, {"member": "n = 4 (Ga40Mg4Ti4N48)", "r²SCAN+rVV10": 2.7, "r²SCAN": 2.3, "PBEsol": 2.5, "LDA": 2.9}, {"member": "n = 8 (Ga32Mg8Ti8N48)", "r²SCAN+rVV10": 4.0, "r²SCAN": 3.5, "PBEsol": 3.9, "LDA": 4.3}], "agreement": {"margin": 0.15, "all methods": {"on_each_member's_sign": {"agree": 3, "disagree": 0}, "on_each_pair's_order": {"agree": 3, "disagree": 0}}, "r²SCAN against r²SCAN+rVV10": {"on_each_member's_sign": {"agree": 3, "disagree": 0}, "on_each_pair's_order": {"agree": 3, "disagree": 0}, "mean_difference": -0.367, "mean_absolute_difference_as_percent_of_the_mean_size": 13.3, "mean_absolute_difference_in_changes_between_members_as_percent_of_their_mean_size": 12.5}, "PBEsol against r²SCAN+rVV10": {"on_each_member's_sign": {"agree": 3, "disagree": 0}, "on_each_pair's_order": {"agree": 3, "disagree": 0}, "mean_difference": -0.133, "mean_absolute_difference_as_percent_of_the_mean_size": 4.8, "mean_absolute_difference_in_changes_between_members_as_percent_of_their_mean_size": 4.2}, "LDA against r²SCAN+rVV10": {"on_each_member's_sign": {"agree": 3, "disagree": 0}, "on_each_pair's_order": {"agree": 3, "disagree": 0}, "mean_difference": 0.2, "mean_absolute_difference_as_percent_of_the_mean_size": 7.2, "mean_absolute_difference_in_changes_between_members_as_percent_of_their_mean_size": 8.3}}}, {"quantity": "the wurtzite phase's C33, in GPa", "methods_and_checks": ["DFT, for one domain at 0 K, from structures that the learned potential PET-MAD proposed. Each functional has its own relaxations. Against measurements, the stiffness of stress-free cells in r²SCAN+rVV10 had errors of −2 to +5% (5 values) in GaN."], "members": [{"member": "n = 0 (Ga48N48)", "r²SCAN+rVV10": 404.0, "r²SCAN": 399.0, "PBEsol": 382.0, "LDA": 409.0}, {"member": "n = 4 (Ga40Mg4Ti4N48)", "r²SCAN+rVV10": 341.0, "r²SCAN": 338.0, "PBEsol": 321.0, "LDA": 343.0}, {"member": "n = 8 (Ga32Mg8Ti8N48)", "r²SCAN+rVV10": 291.0, "r²SCAN": 290.0, "PBEsol": 274.0, "LDA": 290.0}], "agreement": {"margin": 1.5, "all methods": {"on_each_member's_sign": {"agree": 3, "disagree": 0}, "on_each_pair's_order": {"agree": 3, "disagree": 0}}, "r²SCAN against r²SCAN+rVV10": {"on_each_member's_sign": {"agree": 3, "disagree": 0}, "on_each_pair's_order": {"agree": 3, "disagree": 0}, "mean_difference": -3.0, "mean_absolute_difference_as_percent_of_the_mean_size": 0.9, "mean_absolute_difference_in_changes_between_members_as_percent_of_their_mean_size": 3.5}, "PBEsol against r²SCAN+rVV10": {"on_each_member's_sign": {"agree": 3, "disagree": 0}, "on_each_pair's_order": {"agree": 3, "disagree": 0}, "mean_difference": -19.7, "mean_absolute_difference_as_percent_of_the_mean_size": 5.7, "mean_absolute_difference_in_changes_between_members_as_percent_of_their_mean_size": 4.4}, "LDA against r²SCAN+rVV10": {"on_each_member's_sign": {"agree": 3, "disagree": 0}, "on_each_pair's_order": {"agree": 3, "disagree": 0}, "mean_difference": 2.0, "mean_absolute_difference_as_percent_of_the_mean_size": 0.8, "mean_absolute_difference_in_changes_between_members_as_percent_of_their_mean_size": 5.3}}}]}